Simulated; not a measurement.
{"formula": "SrCaZn2F8", "space_group": "I-4", "property": "effective masses", "method": {"name": "r²SCAN without spin–orbit coupling or phonons, as the bare bands' conductivity masses, averaged over each edge's carriers at 300 K", "program": "The DFT code and BoltzTraP2 26.3.1", "known_error": "We have no test on bands as narrow as its holes', whose masses depend strongly on the functional, and whose real carriers often hop as small polarons, while in our tests the electrons' masses of 12 semiconductors were 8% off HSE06's."}, "notes": ["A carrier's mass is the harmonic mean over directions.", "The distance to the next band is the least at one k-point, among the states within 0.1 eV of the edge.", "A density-of-states mass gives the effective density of states at 300 K, and can lie under the conductivity mass where a band isn't parabolic.", "The remaining notes are on the crystal's structure and ground state.", "The gap of a halide in r²SCAN is typically 25 to 35% too narrow, by our tests."], "values": {"electron_mass_mₑ": 0.58, "electron_masses_by_direction_mₑ": {"in the ab plane": 0.57, "along c": 0.59}, "electron_density_of_states_mass_mₑ": 0.57, "effective_density_of_conduction_states_at_300_K_per_cm3": 1.1e+19, "conduction_bottom_at": "Γ", "distance_to_the_next_conduction_band_eV": 3.26, "hole_mass_mₑ": 10, "hole_masses_by_direction_mₑ": {"in the ab plane": 12, "along c": 8.1}, "hole_density_of_states_mass_mₑ": 7.8, "effective_density_of_valence_states_at_300_K_per_cm3": 5.5e+20, "valence_top_at": "Γ", "distance_to_the_next_valence_band_eV": 0.15}, "structure": {"cell": {"a": 5.352, "c": 11.311}, "sites": [["Sr", "2a", 0, 0, 0], ["Ca", "2c", 0, 0.5, 0.25], ["Zn", "2b", 0, 0, 0.5], ["Zn", "2d", 0, 0.5, 0.75], ["F", "8g", 0.1619, 0.258, 0.4096], ["F", "8g", 0.1804, 0.756, 0.8332]], "relaxed_in": "r²SCAN", "starting_structure": "a calculated one from the Alexandria database"}, "ground_state": {"method": "r²SCAN", "program": "dft", "energy_above_hull_meV_per_atom": 20, "magnetic_order": "none"}, "run_times": {"this_property": ["r²SCAN single point with band energies, 3 runs (12 atoms, 75 k-points): from 18 s (bands at 67 k-points) to 26 s (bands at 75 k-points) on 4 vCPUs (AMD EPYC), summing to 66 s.", "r²SCAN single point with band energies, 2 runs (12 atoms, 75 k-points, bands at 320 k-points): 16 to 25 s each on 16 vCPUs (AMD EPYC).", "BoltzTraP2, band interpolation and Boltzmann transport (12 atoms, 5 bands, 207 irreducible k-points): 6 s on 4 vCPUs (AMD EPYC).", "Together these used 16 vCPU-minutes."]}}